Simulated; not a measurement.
{"formula": "ZrCo", "space_group": "Pm-3m", "property": "relaxed structure and ground state", "method": {"name": "MS2", "program": "VASP 6.6.1", "in_general": "The crystal is relaxed with density functional theory in VASP, a plane-wave PAW code, using MS2, a meta-GGA functional, with spin. DFT starts from a learned potential's guess (PET-MAD or PET-OMat) where that lies near the starting structure, and from the starting structure too where the guess goes far. A few collinear magnetic orders are tried wherever a moment survives, and the relaxation keeps the starting symmetry unless such an order lowers it. All this is at 0 K, for perfectly ordered crystals, without zero-point energy, spin–orbit coupling, a Hubbard U or long-range dispersion forces. VASP gives the energies, forces and stresses, and our own optimiser moves the atoms and the cell, with the stress corrected for the finite cutoff. In our tests, runs on one structure settled in states up to 0.17 eV per atom apart, and volumes were up to 8% too small.", "caveats": ["In our tests on magnetic metals, MS2's runs in VASP on one structure settled in states up to 0.17 eV per atom apart."]}, "values": {"volume_Å3_per_atom": 16.34, "density_g_per_cm3": 7.63, "formation_energy_eV_per_atom": -0.397, "band_gap_eV": 0.0, "magnetic_order": "ferromagnetic", "net_spin_moment_μB_per_formula_unit": 1.04, "largest_atomic_spin_moment_μB": 1.38}, "structure": {"cell": {"a": 3.197}, "sites": [["Zr", "1a", 0, 0, 0], ["Co", "1b", 0.5, 0.5, 0.5]], "relaxed_in": "MS2", "starting_structure": "a measured one from the Crystallography Open Database", "before_relaxation": {"space_group": "Pm-3m", "cell": {"a": 3.194}, "sites": [["Zr", "1a", 0, 0, 0], ["Co", "1b", 0.5, 0.5, 0.5]]}}, "measured": ["Measured at an unlisted temperature: a = 3.194 Å (Vestnik Moskovskogo Universiteta, Khimiya 23, 35, 1968; COD 1524036). The relaxed volume is 0.3% larger."], "notes_on_the_results": {"notes": ["Relaxed ZrCo: space group Pm-3m, 2 atoms in the primitive cell, 16.34 Å³ per atom, 7.63 g/cm³", "Neighbours: Zr has 8 Co at 2.77 Å and 6 Zr at 3.20 Å. Co has 8 Zr at 2.77 Å and 6 Co at 3.20 Å.", "Formation energy: −0.397 eV per atom, from hcp Zr (space group P6_3/mmc) and ferromagnetic fcc Co (space group Fm-3m, not its usual form).", "Magnetism: ferromagnetic, with a net moment of 1.04 μB per formula unit (μ₀M = 0.370 T). The moments within atomic spheres, whose radii are about 0.4 of each atom's shortest bond and so grow with it, are Zr −0.15, Co 1.38 μB.", "This is the lowest state found from six collinear starts. On the structure relaxed from parallel spins, rougher runs with fewer k-points give the states these energies in meV per Co, by the share of Co–Co pairs that are opposed: parallel, 0; 1/6 at 3.20 Å, +28; 1/3 at 3.20 Å, +49; 2/3 at 3.20 Å, +81; all at 3.20 Å, +103. With each relaxed and with the full k-points, the best other state of short period lies 48 meV per Co higher. An order that turns over less often, as with two layers up and two down, or unevenly, as with one spin in four, lies closer to parallel spins, at +22 meV per Co with the full k-points, but isn't counted as the best other state. The list leaves out the state without moments, which lies at +521.", "Band gap (MS2): none, so it is a metal. The density of states at the Fermi level, averaged over about 0.1 eV, is 0.59 per eV per atom. Its spin polarisation is 55%, in favour of the majority spin."]}, "run_times": {"this_calculation": ["The learned potential PET-OMat, first guess at the structure, which DFT may not use (2 atoms): 5 s on 4 vCPUs (AMD EPYC).", "VASP, MS2 single point, 9 runs (light settings): from 36 s (2 atoms, 1,372 k-points) to 27 min (8 atoms, 432 k-points, spin-polarised) on 4 vCPUs, summing to 54 min.", "VASP, MS2 single point (8 atoms, 864 k-points, spin-polarised): 19 min on 16 vCPUs (AMD EPYC).", "The learned potential PET-OMat, finite-difference Hessian to precondition DFT's relaxation, 6 runs: from 6 s (2 atoms) to 14 s (8 atoms) on 4 vCPUs (AMD EPYC), summing to 57 s.", "VASP, MS2 relaxation (2 atoms, 1,458 k-points, spin-polarised, 3 steps): 6.6 min on 4 vCPUs (AMD EPYC).", "VASP, MS2 relaxation, 5 runs (spin-polarised): from 4.5 min (2 atoms, 3,456 k-points, 3 steps) to 33 min (8 atoms, 864 k-points, 3 steps) on 16 vCPUs, summing to 93 min.", "VASP, MS2 single point with band energies (2 atoms, 3,456 k-points, bands at 140 k-points, spin-polarised): 8.5 min on 4 vCPUs (AMD EPYC).", "Together these used 35 vCPU-hours."]}}